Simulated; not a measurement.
{"formula": "NbS2", "space_group": "Cmcm", "property": "effective masses", "method": {"name": "r²SCAN+rVV10 without spin–orbit coupling or phonons, as the bare bands' conductivity masses, averaged over each edge's carriers at 300 K", "program": "The DFT code and BoltzTraP2 26.3.1", "known_error": "Our tests don't cover masses that fail their checks, or that are from a gap under 0.1 eV."}, "notes": ["Carrier masses, by BoltzTraP2 on the DFT code's bands in r²SCAN+rVV10 without spin–orbit coupling, whose gap is 0.06 eV. They are averaged over the carriers in all of a band edge's valleys at 300 K, with one relaxation time. The figures in these notes are only a guide, and aren't given as values.", "The magnetic cell is 4 times as large as the crystal's primitive cell. That folds the bands, so the next band can be the same one, brought from another wavevector.", "The remaining notes are on the crystal's structure and ground state.", "A crystal with this formula and space group has been made, but this one began from another, predicted structure, and needn't have the same arrangement of atoms.", "The crystal's structure is within 0.1 Å of space group P6_3/mmc.", "r²SCAN+rVV10 can choose the wrong magnetic order, or give one to a crystal that really has none."], "caution": "Some of these results are doubtful; see the notes after them.", "values": {"electron_mass_mₑ": null, "hole_mass_mₑ": null}, "structure": {"cell": {"a": 3.337, "b": 5.793, "c": 12.149}, "sites": [["Nb", "4c", 0, 0.0026, 0.25], ["S", "8f", 0, 0.3341, 0.1217]], "relaxed_in": "r²SCAN+rVV10", "starting_structure": "a calculated one from the Alexandria database"}, "ground_state": {"method": "r²SCAN+rVV10", "program": "dft", "energy_above_hull_meV_per_atom": 0, "magnetic_order": "antiferromagnetic", "kind_of_order_is_decided_in_this_method": false}, "notes_on_the_results": {"notes": ["Electrons: 0.92 mₑ along a, 2.44 along c and 3.28 along b, with a harmonic mean of 1.67. Within the layers the mass runs from 0.92 mₑ along a to 3.28 along b, with a harmonic mean of 1.44. Their density-of-states mass, with all bands and valleys, is 2.59 mₑ. At the edge's own wavevector, the next band of its spin lies 0.15 eV higher. Among the states within 0.1 eV of the edge, that vertical distance falls to about 0.01 eV.", "Holes: 1.60 mₑ along b, 1.96 along a and 2.53 along c, with a harmonic mean of 1.96. Within the layers the mass runs from 1.60 mₑ along b to 1.96 along a, with a harmonic mean of 1.76. Their density-of-states mass, with all bands and valleys, is 2.44 mₑ. At the edge's own wavevector, the next band of its spin lies 0.14 eV lower. Among the states within 0.1 eV of the edge, that vertical distance falls to zero.", "With a gap under 0.1 eV the masses are unsure, since a slight error in the levels could close it, or change a light mass greatly.", "The remaining notes are on the crystal's structure and ground state.", "The crystal's relaxation began in space group P6_3/mmc with 6 atoms in the primitive cell, and didn't keep that symmetry.", "The magnetic order is undecided, since the lowest states are too close to rank with confidence. DFT often gives a metal weak moments that the real one lacks, so this one's may not be real.", "Calculated moments can open a gap as narrow as this crystal's in one that is really a metal, as r²SCAN's do in TaSe₂, though a real gap may also be wider."]}, "run_times": {"this_property": ["r²SCAN+rVV10 single point with band energies, 6 runs (24 atoms, 256 k-points, spin-polarised): from 30 s (bands at 28 k-points) to 92 s (bands at 320 k-points) on 16 vCPUs (AMD EPYC), summing to 6.8 min.", "BoltzTraP2, band interpolation and Boltzmann transport (24 atoms, 20 bands, 658 irreducible k-points): 20 s on 4 vCPUs (AMD EPYC).", "Together these used 1.8 vCPU-hours."]}}